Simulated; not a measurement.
{"material": "amorphous SiO₂/largely crystalline HfO₂ with an oxide layer of 75% Nb and 25% Al", "family": "dipole layers between amorphous silica and largely crystalline hafnia", "design": {"dopant": "Nb", "codopant": "Al", "share": 25}, "added_cations_1e14_per_cm2": {"Al": 1.81, "Nb": 5.44}, "method": "Learned potentials made this structure. NEP89 quenched the two films, and PET-MAD relaxed them, and then, with every mass set to 25 u, melted the middle of the stack at 5000 K, held it at 3200 K for 4.5 ps, cooled it to 1400 K in 9 ps and then to 100 K, and relaxed it. r²SCAN at 500 eV (PAW, Γ point, dipole correction) then relaxed it for up to 12 steps, towards 0.12 eV/Å. Atoms tagged 0 stayed where the potentials put them, and those tagged 2 moved as one body. The undoped stacks' and crystalline oxides' values were calculated beforehand in the DFT code, with the same PAW files. A threshold shift is the vacuum step of a blank, which is the same stack with a layer of HfO₂, less this stack's.", "check_against_measurements": "This method missed its check: for six elements, differences between mean shifts were 0.32 V off, where 0.25 was allowed and predicting no change gives 0.44. That supports a large change's direction, and not its size. The other quantities are unchecked. Measured with Al alone, in other stacks: +40 mV for each 10¹⁴/cm² (Suarez-Segovia et al., IEEE Electron Device Letters), and +0.12 V for 0.56 nm of its oxide (Zheng et al., IEEE Transactions on Electron Devices, 2022). No measured shift was compared for Nb.", "limits": "There is no silicon channel, gate metal or fixed charge, and the layer was put at the interface by hand. The potentials have no explicit long-range electrostatics. PET-MAD's energies favour large dipoles more than r²SCAN's do, so it probably exaggerates differences between layers. The slab's free faces can set its gap. The melt's height is fixed by an assumed volume for each oxide, which the added thickness mostly repeats.", "note": "This is one small glass. Its step scatters from glass to glass by 0.6 to 1.2 V, depending on the layer, so only the mean of many is a prediction. A state's shares are as the DFT code divides it among the atoms, and another division would give other shares.", "zero_of_the_shifts": "The blank only adds HfO₂ to HfO₂, which should shift nothing, yet its vacuum step lies 0.26 ± 0.05 V from that of the stack with no layer, for an unknown cause. So the zero of these shifts is unsure by about that much, and those from the blank were mostly more negative than the measured ones. This layer's mean shift is negative from the blank and positive from the stack with no layer, so the calculation doesn't show which way it moves a threshold.", "threshold_shift_of_all_cells_V": {"mean": -0.023, "standard_error": 0.067, "cells": 127, "mean_from_the_stack_with_no_layer": 0.238}, "r2SCAN": {"vacuum_step_hafnia_less_silica_eV": -1.556, "slab_gap_eV": 3.312, "highest_filled_state_shares": {"Si": 0.0, "O": 0.95, "Hf": 0.03, "Nb": 0.01, "Al": 0.0}, "lowest_empty_state_shares": {"Si": 0.0, "O": 0.31, "Hf": 0.01, "Nb": 0.67, "Al": 0.01}, "threshold_shift_V": 0.013, "largest_force_left_eV_per_angstrom": 0.071, "dopants": {"Al": {"effective_coordination_number": 3.4, "oxygen_bond_angstrom": 1.718, "share_of_its_oxygens_on_Si": 0.57, "share_of_its_oxygens_on_Hf": 0.14}, "Nb": {"effective_coordination_number": 4.68, "oxygen_bond_angstrom": 1.917, "share_of_its_oxygens_on_Si": 0.33, "share_of_its_oxygens_on_Hf": 0.48}}, "Si_O_Si_bridges": 42, "oxygens_on_one_Si": 12, "O_O_bonds": 0}, "structure_from_the_learned_potentials": {"cell_angstrom": [10.5, 10.5, 29.0], "elements": "Si O Si Si Si O O O O Si O O Si O O O O O Si O O Si O O Si Si O Si O Si O O O O Si O O Si O Si O O O Si Si O Si Si Si O Si O O O Si O O O O O O O O Si O O O O O Si O O Hf O Hf O O O O O O Hf O O O Hf Hf O Hf O O Hf Hf Hf O O Hf O Hf O O Hf Hf Hf O Hf O O O Hf O O Hf Hf Hf O O O O O O Hf O O Hf O O O O O O O O O O Hf O O Hf Hf O O O O O Nb O O Al Nb Nb O Nb O O Nb O O O O O O Nb O O O Al O O O", "tags": "00001001110001000001110011011001110110111000011011000011100110111100100022121212221221212222211121112112212222112212212112211122222111111211111111111111111111111111111111", "positions_angstrom": [[8.664, 9.329, 6.038], [10.185, 8.838, 5.977], [7.684, 6.596, 5.891], [7.259, 2.282, 8.316], [7.83, 8.558, 11.405], [2.057, 10.131, 5.959], [5.978, 1.662, 7.523], [2.578, 5.138, 10.61], [6.401, 8.477, 12.129], [2.802, 2.393, 8.865], [9.453, 3.037, 5.044], [3.985, 9.291, 7.434], [4.941, 5.082, 6.064], [10.257, 0.014, 9.509], [10.035, 4.465, 7.293], [1.264, 8.725, 8.022], [8.048, 9.364, 7.558], [1.68, 3.224, 8.09], [7.469, 8.053, 8.357], [1.136, 0.011, 18.48], [3.649, 7.371, 9.524], [3.665, 10.056, 11.022], [6.226, 5.941, 5.548], [8.746, 0.332, 5.427], [5.278, 4.342, 8.969], [3.832, 6.168, 10.627], [8.416, 2.32, 7.201], [9.068, 0.692, 10.44], [4.198, 3.159, 9.077], [5.539, 1.998, 5.977], [4.389, 0.881, 5.707], [0.552, 6.158, 12.059], [0.281, 8.116, 10.397], [7.929, 1.439, 9.553], [3.386, 0.126, 6.748], [2.152, 2.037, 10.248], [0.278, 4.873, 9.699], [2.026, 5.938, 5.911], [8.336, 10.088, 11.364], [3.58, 6.605, 13.72], [6.771, 3.713, 8.894], [6.88, 1.986, 5.054], [7.811, 8.13, 5.289], [4.512, 8.522, 8.735], [0.859, 4.606, 8.207], [9.847, 1.67, 11.508], [3.296, 1.125, 13.295], [1.22, 8.806, 6.401], [1.055, 4.955, 11.119], [5.163, 5.331, 10.239], [9.922, 4.499, 5.664], [8.8, 5.603, 5.268], [1.813, 5.718, 7.512], [5.887, 7.891, 8.216], [10.471, 7.667, 11.925], [0.799, 3.621, 12.04], [3.834, 9.122, 12.33], [4.932, 5.23, 7.667], [3.539, 5.602, 5.445], [2.194, 9.869, 10.334], [3.999, 0.974, 11.802], [0.9, 5.006, 5.148], [4.748, 9.696, 9.871], [0.896, 9.322, 9.51], [7.844, 8.023, 9.89], [8.86, 7.582, 12.178], [4.967, 3.49, 5.753], [1.839, 7.519, 5.658], [0.534, 8.669, 13.039], [8.409, 1.913, 5.63], [7.998, 6.759, 7.505], [3.024, 1.074, 7.992], [6.25, 5.243, 22.43], [7.362, 3.493, 22.14], [4.813, 0.08, 19.737], [10.083, 10.49, 21.942], [6.509, 10.384, 18.579], [7.692, 1.744, 23.954], [7.58, 5.346, 16.356], [4.883, 1.74, 23.906], [10.082, 3.486, 21.938], [3.586, 10.49, 23.529], [8.36, 6.948, 18.354], [2.114, 10.489, 22.137], [7.363, 10.495, 22.14], [1.853, 8.528, 18.483], [0.998, 1.74, 22.419], [5.669, 5.286, 20.204], [1.0, 8.74, 22.422], [2.441, 8.741, 23.952], [2.441, 1.743, 23.945], [8.838, 3.49, 23.527], [1.0, 5.239, 22.42], [9.796, 3.416, 19.786], [8.847, 0.735, 17.283], [10.026, 6.755, 15.222], [6.251, 8.744, 22.428], [4.48, 3.558, 16.213], [9.749, 6.947, 19.836], [8.632, 5.168, 19.995], [4.834, 10.493, 21.946], [4.696, 7.145, 19.836], [1.705, 5.185, 18.438], [8.837, 10.492, 23.529], [7.694, 5.241, 23.956], [4.534, 1.536, 16.044], [10.135, 1.741, 23.898], [4.884, 5.242, 23.905], [2.112, 6.99, 22.138], [6.247, 1.743, 22.429], [5.999, 8.69, 20.309], [3.695, 2.426, 14.135], [3.586, 6.989, 23.53], [3.584, 3.49, 23.529], [2.168, 1.848, 18.523], [10.081, 6.989, 21.938], [4.884, 8.74, 23.902], [3.564, 8.995, 19.503], [2.441, 5.24, 23.951], [8.514, 3.494, 18.15], [4.073, 0.756, 17.851], [8.84, 6.99, 23.53], [7.694, 8.746, 23.956], [0.761, 1.782, 20.313], [4.767, 3.364, 19.878], [3.152, 3.833, 18.849], [4.833, 6.991, 21.945], [10.136, 5.238, 23.895], [4.833, 3.49, 21.947], [2.113, 3.492, 22.134], [10.136, 8.736, 23.898], [7.549, 8.976, 16.645], [8.765, 8.978, 19.607], [3.014, 6.683, 18.879], [3.511, 1.652, 20.097], [10.086, 0.058, 19.831], [0.68, 5.24, 20.277], [7.362, 6.994, 22.146], [7.312, 1.816, 18.282], [7.297, 5.136, 18.298], [0.522, 6.942, 18.288], [4.848, 7.468, 14.405], [6.083, 1.773, 20.251], [2.259, 7.318, 14.274], [8.984, 1.594, 14.448], [7.223, 8.551, 18.386], [9.75, 9.567, 15.191], [5.89, 7.114, 18.225], [1.103, 1.902, 11.522], [8.272, 0.104, 15.646], [5.324, 9.079, 13.587], [0.728, 8.662, 20.27], [9.992, 2.933, 13.666], [2.445, 2.134, 16.506], [0.829, 3.306, 14.752], [2.826, 3.862, 15.454], [6.022, 3.464, 18.326], [1.635, 8.699, 16.471], [6.738, 9.981, 14.371], [4.064, 0.076, 14.402], [8.756, 1.586, 19.824], [6.535, 1.389, 16.33], [0.678, 8.186, 14.95], [0.684, 3.377, 18.324], [3.918, 6.649, 12.141], [1.99, 5.162, 16.466], [8.79, 5.561, 15.229], [1.698, 1.127, 12.977], [8.921, 4.418, 13.922], [3.47, 5.062, 14.097]]}, "structure_after_r2SCAN": {"cell_angstrom": [10.5, 10.5, 29.0], "elements": "Si O Si Si Si O O O O Si O O Si O O O O O Si O O Si O O Si Si O Si O Si O O O O Si O O Si O Si O O O Si Si O Si Si Si O Si O O O Si O O O O O O O O Si O O O O O Si O O Hf O Hf O O O O O O Hf O O O Hf Hf O Hf O O Hf Hf Hf O O Hf O Hf O O Hf Hf Hf O Hf O O O Hf O O Hf Hf Hf O O O O O O Hf O O Hf O O O O O O O O O O Hf O O Hf Hf O O O O O Nb O O Al Nb Nb O Nb O O Nb O O O O O O Nb O O O Al O O O", "tags": "00001001110001000001110011011001110110111000011011000011100110111100100022121212221221212222211121112112212222112212212112211122222111111211111111111111111111111111111111", "positions_angstrom": [[8.664, 9.329, 6.038], [10.185, 8.838, 5.977], [7.684, 6.596, 5.891], [7.259, 2.282, 8.316], [7.862, 8.554, 11.389], [2.057, 10.131, 5.959], [5.978, 1.662, 7.523], [2.6, 5.147, 10.611], [6.427, 8.46, 12.101], [2.81, 2.396, 8.861], [9.453, 3.037, 5.044], [3.985, 9.291, 7.434], [4.941, 5.082, 6.064], [10.282, 0.021, 9.503], [10.035, 4.465, 7.293], [1.264, 8.725, 8.022], [8.048, 9.364, 7.558], [1.68, 3.224, 8.09], [7.469, 8.053, 8.357], [1.19, 0.037, 18.428], [3.653, 7.372, 9.522], [3.693, 10.062, 11.002], [6.226, 5.941, 5.548], [8.746, 0.332, 5.427], [5.285, 4.343, 8.965], [3.855, 6.171, 10.625], [8.416, 2.32, 7.201], [9.091, 0.698, 10.427], [4.209, 3.156, 9.069], [5.539, 1.998, 5.977], [4.389, 0.881, 5.707], [0.59, 6.171, 12.06], [0.312, 8.118, 10.391], [7.946, 1.451, 9.552], [3.386, 0.126, 6.748], [2.18, 2.029, 10.249], [0.289, 4.883, 9.7], [2.026, 5.938, 5.911], [8.354, 10.088, 11.336], [3.625, 6.622, 13.71], [6.779, 3.717, 8.885], [6.88, 1.986, 5.054], [7.811, 8.13, 5.289], [4.512, 8.522, 8.735], [0.859, 4.606, 8.207], [9.874, 1.671, 11.497], [3.348, 1.133, 13.251], [1.22, 8.806, 6.401], [1.075, 4.968, 11.114], [5.181, 5.33, 10.237], [9.922, 4.499, 5.664], [8.8, 5.603, 5.268], [1.813, 5.718, 7.512], [5.887, 7.891, 8.216], [10.512, 7.679, 11.921], [0.829, 3.628, 12.021], [3.862, 9.131, 12.312], [4.932, 5.23, 7.667], [3.539, 5.602, 5.445], [2.224, 9.866, 10.316], [4.068, 0.975, 11.77], [0.9, 5.006, 5.148], [4.776, 9.696, 9.857], [0.917, 9.326, 9.507], [7.874, 7.999, 9.881], [8.903, 7.605, 12.179], [4.967, 3.49, 5.753], [1.839, 7.519, 5.658], [0.592, 8.699, 13.009], [8.409, 1.913, 5.63], [7.998, 6.759, 7.505], [3.024, 1.074, 7.992], [6.268, 5.27, 22.364], [7.38, 3.52, 22.073], [4.857, 0.106, 19.675], [10.101, 10.518, 21.876], [6.561, 10.414, 18.537], [7.71, 1.771, 23.887], [7.625, 5.39, 16.304], [4.901, 1.768, 23.839], [10.1, 3.513, 21.871], [3.604, 10.517, 23.462], [8.391, 6.971, 18.313], [2.132, 10.517, 22.07], [7.381, 10.522, 22.074], [1.901, 8.544, 18.43], [1.016, 1.767, 22.352], [5.714, 5.312, 20.142], [1.018, 8.768, 22.355], [2.46, 8.768, 23.885], [2.459, 1.77, 23.878], [8.856, 3.518, 23.46], [1.018, 5.266, 22.354], [9.839, 3.443, 19.717], [8.899, 0.747, 17.24], [10.059, 6.784, 15.178], [6.269, 8.772, 22.362], [4.523, 3.569, 16.151], [9.793, 6.975, 19.768], [8.674, 5.188, 19.934], [4.852, 10.52, 21.879], [4.736, 7.168, 19.762], [1.744, 5.209, 18.364], [8.855, 10.52, 23.462], [7.712, 5.269, 23.889], [4.585, 1.554, 15.985], [10.154, 1.768, 23.832], [4.902, 5.269, 23.838], [2.13, 7.018, 22.071], [6.266, 1.771, 22.363], [6.043, 8.707, 20.245], [3.733, 2.451, 14.064], [3.604, 7.017, 23.463], [3.602, 3.518, 23.462], [2.211, 1.875, 18.465], [10.099, 7.016, 21.872], [4.902, 8.767, 23.835], [3.622, 9.015, 19.426], [2.459, 5.267, 23.884], [8.557, 3.516, 18.086], [4.141, 0.804, 17.804], [8.858, 7.018, 23.463], [7.712, 8.774, 23.889], [0.8, 1.813, 20.246], [4.808, 3.396, 19.808], [3.184, 3.863, 18.802], [4.851, 7.018, 21.879], [10.154, 5.266, 23.828], [4.851, 3.518, 21.88], [2.131, 3.519, 22.067], [10.154, 8.763, 23.831], [7.582, 8.994, 16.59], [8.815, 9.008, 19.535], [3.051, 6.704, 18.816], [3.55, 1.675, 20.037], [10.127, 0.089, 19.757], [0.719, 5.264, 20.207], [7.38, 7.021, 22.079], [7.353, 1.844, 18.226], [7.346, 5.158, 18.241], [0.56, 6.967, 18.222], [4.876, 7.496, 14.406], [6.119, 1.804, 20.19], [2.288, 7.308, 14.247], [8.995, 1.626, 14.415], [7.259, 8.575, 18.328], [9.799, 9.598, 15.152], [5.918, 7.15, 18.154], [1.129, 1.907, 11.52], [8.318, 0.131, 15.596], [5.363, 9.089, 13.558], [0.767, 8.687, 20.205], [9.997, 2.966, 13.627], [2.499, 2.138, 16.44], [0.839, 3.308, 14.718], [2.861, 3.865, 15.396], [6.059, 3.49, 18.258], [1.7, 8.728, 16.424], [6.77, 10.006, 14.329], [4.108, 0.099, 14.366], [8.802, 1.61, 19.759], [6.585, 1.41, 16.286], [0.719, 8.208, 14.917], [0.723, 3.402, 18.252], [3.962, 6.671, 12.129], [2.035, 5.178, 16.396], [8.807, 5.615, 15.153], [1.756, 1.103, 12.937], [8.948, 4.461, 13.865], [3.556, 5.074, 14.073]]}, "run_times": ["melt and quench of 2 cells with the learned potential PET-MAD, 64 runs (170 atoms): 2,141 to 6,332 s each on 4 vCPUs (AMD EPYC, Intel Xeon).", "r²SCAN relaxation, 128 runs (170 atoms): 119 to 1,205 s each on 16 vCPUs (AMD EPYC, Intel Xeon).", "HSE06 single point, 4 runs (170 atoms): 407 to 812 s each on 16 vCPUs (AMD EPYC)."]}